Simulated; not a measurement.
{"property": "how strain changes a point defect's energies", "host": "hcp Ru", "formula": "Ru", "defect": "vanadium on a site of Ru", "symbol": "V_Ru", "method": "Plane-wave PAW DFT, in a supercell of 96 sites with 6×6×6 k-points, Methfessel–Paxton smearing of 0.2 eV and the defect's own symmetry, at 0 K and without vibrations, dispersion or spin–orbit coupling. It started on that site and was rattled and relaxed, and no other site was searched. PBEsol relaxed the atoms to 0.005 eV/Å without strain, and to 0.01 at each strain of the series. r²SCAN and RPBE each moved the atoms again, without strain. Each method has its own lattice and elastic constants, and its cutoff's middle is 390 eV in PBEsol, 450 eV in r²SCAN and 390 eV in RPBE. Each relaxed cell was searched for lower electronic states of that symmetry. A strained one starts from the unstrained structure and magnetic order, so another form may come lower under strain. Dipoles come from the stress less the perfect supercell's, averaged over the defect's own symmetry.", "known_error": "On about 4×4×4 k-points the main method (PBEsol, or RPBE in Fe, Co and Ni) missed 63 measured volumes of solutes and vacancies in elemental metals by just over 25% of their mean size on average, with every clear sign right, which narrowly fails a mark that was set beforehand. It was worst in iron and for both vacancies that were checked, whose contractions came out about twice the measured ones. No compound was checked. The series' departures from straight lines depend on the k-mesh, and are unsure.", "definitions": "Strain and stress are positive in tension. The conventional cell's a lies along x and its b in the plane of x and y, and tensors are listed as xx, yy, zz, yz, xz and xy. The elastic dipole is minus the formation energy's slope in the strain, with the atoms' chemical potentials fixed. The relaxation volume is that energy's slope in the pressure, where 1 Å³ is 6.24 meV/GPa. It's the crystal's change of volume at a fixed number of sites. An atom's listed neighbours are only its nearest, and may leave out bonds that are over about a tenth longer. Under biaxial strain the crystal is a film on the named plane with a free face, and under uniaxial stress a bar along the named direction with free sides, both by linear elasticity.", "notes": ["In this host the slopes under biaxial strain or uniaxial stress may depend on the k-mesh. In three of eight repeats on a finer k-mesh in non-cubic metals, a single defect's slope under biaxial strain or uniaxial stress moved by 12 to 17%, while its volume held."], "host_crystal": {"space_group": "P6_3/mmc", "a_b_c_Å": {"PBEsol": [2.691, 2.691, 4.247], "r²SCAN": [2.704, 2.704, 4.262], "RPBE": [2.734, 2.734, 4.312]}, "volume_per_atom_Å3": {"PBEsol": 13.32, "r²SCAN": 13.49, "RPBE": 13.96}, "bulk_modulus_GPa": {"PBEsol": 347, "r²SCAN": 338, "RPBE": 296}, "elastic_constants_in_PBEsol_GPa": {"C11": 630, "C12": 203, "C13": 189, "C33": 711, "C44": 209, "C66": 214}}, "structure_in_PBEsol": {"point_group_within_0.04_Å": "-6m2", "in_words": "One V has 12 Ru at 2.62 to 2.69 Å, and lies on a site of Ru, which in the perfect crystal has 12 neighbours at a mean 2.66 Å.", "nearest_atoms_Å": ["V 0.00 0.00 0.00", "Ru 1.34 -0.77 2.12", "Ru 1.34 -0.77 -2.12", "Ru 0.00 1.55 2.12", "Ru -1.34 -0.77 2.12", "Ru 0.00 1.55 -2.12", "Ru -1.34 -0.77 -2.12", "Ru -1.35 2.33 0.00", "Ru -2.69 0.01 0.00", "Ru 1.34 -2.33 0.00", "Ru 2.69 0.01 0.00", "Ru -1.34 -2.33 0.00", "Ru 1.35 2.33 0.00"]}, "Bader_charges_and_volumes_in_PBEsol": "V +1.05 e and 9.2 Å³", "elastic_dipole_eV": {"PBEsol": [-1.2, -1.2, -0.5, 0.0, 0.0, 0.0], "r²SCAN": [-1.1, -1.1, -0.3, 0.0, 0.0, 0.0], "RPBE": [-0.9, -0.9, -0.2, 0.0, 0.0, 0.0]}, "relaxation_volume_Å3": {"PBEsol": -0.5, "r²SCAN": -0.4, "RPBE": -0.4}, "slopes_of_the_formation_energy": {"meV_per_%_of_biaxial_strain": {"(0 0 1)": {"PBEsol": 22, "r²SCAN": 20, "RPBE": 16}}, "meV_per_%_of_strain_under_uniaxial_stress": {"[1 0 0]": {"PBEsol": 8, "r²SCAN": 7, "RPBE": 6}}}, "agreement_of_the_methods": "Each of the defect's volumes and slopes has 3 methods. Of the 1 that aren't close to zero, they agree on every sign, and their range is a median 26% of the largest size.", "series_in_PBEsol": {"hydrostatic_pressure": {"volume_change_%": [-1.5, 0.0, 1.5], "pressure_GPa": [5.41, 0.0, -5.01], "defect": {"change_in_formation_energy_meV": [-17, 0, 13], "mean_distance_from_V_to_its_12_nearest_Ru_Å": [2.641, 2.656, 2.67]}}, "biaxial_strain_on_(0 0 1)": {"strain_%": [-2.0, -1.0, 0.0, 1.0, 2.0], "stress_GPa": [-16.55, -7.79, 0.0, 6.87, 12.88], "volume_change_per_unit_strain": 1.47, "defect": {"change_in_formation_energy_meV": [-55, -25, 0, 17, 24], "mean_distance_from_V_to_its_12_nearest_Ru_Å": [2.628, 2.642, 2.656, 2.67, 2.684]}}, "uniaxial_stress_along_[1 0 0]": {"strain_%": [-1.0, 0.0, 1.0], "stress_GPa": [-5.65, 0.0, 5.15], "volume_change_per_unit_strain": 0.54, "defect": {"change_in_formation_energy_meV": [-10, 0, 6], "mean_distance_from_V_to_its_12_nearest_Ru_Å": [2.651, 2.656, 2.661]}}}, "run_times": ["PBEsol relaxation, in the DFT code (96 atoms): 66 s on 32 vCPUs (AMD EPYC).", "PBEsol relaxation and search for lower states of the perfect supercell, in the DFT code (96 atoms): 78 s on 32 vCPUs (AMD EPYC).", "PBEsol relaxation and search for lower states, in the DFT code (96 atoms): 289 s on 32 vCPUs (AMD EPYC).", "PBEsol relaxations and searches for lower states under strain of the perfect supercell, in the DFT code, 3 runs (96 atoms): 152 to 347 s each on 32 vCPUs (AMD EPYC).", "PBEsol relaxations and searches for lower states under strain, in the DFT code, 3 runs (96 atoms): 638 to 1,472 s each on 32 vCPUs (AMD EPYC).", "r²SCAN relaxation and search for lower states of the perfect supercell, in the DFT code (96 atoms): 107 s on 32 vCPUs (AMD EPYC).", "r²SCAN relaxation and search for lower states, in the DFT code (96 atoms): 471 s on 32 vCPUs (AMD EPYC).", "RPBE relaxation and search for lower states of the perfect supercell, in the DFT code (96 atoms): 71 s on 32 vCPUs (AMD EPYC).", "RPBE relaxation and search for lower states, in the DFT code (96 atoms): 261 s on 32 vCPUs (AMD EPYC)."]}